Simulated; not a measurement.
{"material": "PbHfO₃/BaHf₀.₅Sn₀.₅O₃ on LaInO₃(001)", "family": "junctions of perovskite oxides", "design": {"substrate": "LaInO3", "face": "001", "first": "PbHfO3", "second": "BaHf0.5Sn0.5O3"}, "junction": "PbHfO₃/BaHf₀.₅Sn₀.₅O₃ on LaInO₃(001)", "structure": "perovskite", "substrate": "LaInO₃", "face": "(001)", "method": {"program": "dft", "version": "0.2.0 for most permittivities and relaxations of superlattices", "settings": "PAW at 520 eV. Each layer is relaxed in r²SCAN as a strained bulk crystal. Its band edges are those of a dielectric-dependent hybrid, which is PBE0 with its share of exact exchange set once to the inverse of the layer's electronic permittivity in r²SCAN. r²SCAN adds the shifts from a finer k-mesh and from spin–orbit coupling. The potentials at the atoms of an r²SCAN superlattice line up the two layers, whose middles are held while the interfaces relax, and the barriers are the mean of its two interfaces'."}, "check_against_measurements": {"summary": "The barrier for holes was compared with five measured junctions (Schafranek et al., 2011; Treske et al., 2015; Baniecki et al., 2017; Kim et al., 2019; Hoffmann et al., 2026), which are too few for a verdict. Two of the five are photoemission values that their authors think 0.3 and 0.4 eV too small, and two more junctions were left out since laboratories disagree. Its mean error was 0.58 eV in a value, more than the measured values' mean size of 0.34 eV, and 0.43 eV in a change between two junctions, which beats predicting no change (0.73 eV) only through one of the five. Two barriers calculated as 1.1 eV were measured as 0.16 and 0.30 eV, and one calculated as −0.54 eV as 0.15 eV. HSE06, which hadn't been chosen beforehand, did better on the same five, with 0.37 eV in a value and 0.16 eV in a change. The barrier for electrons did worse than predicting no change, with a mean error of 1.2 eV on six junctions, whose values were derived from valence offsets and gaps, or from tunnelling fits that their authors call underestimates (Kim et al., 2017 and 2019; Cho et al., 2021). Alloys and the gaps are unchecked.", "properties": {"barrier for holes": {"bar": "missed, with too few cases, an error in a change of 0.43 eV, against a bar of 0.35 and 0.73 for predicting no change, and an error in a value of 0.58 eV, against a bar of 0.17", "least_change_taken_as_resolved": "0.75 eV"}}, "failed": {"barrier for electrons": "an error in a change of 0.83 eV, against a bar of 0.13 and 0.27 for predicting no change"}}, "warnings": "An alloy is one small ordered cell, the interfaces are undoped, and the atoms don't vibrate. Whether a layer could be grown, or would relax its strain, separate or take another structure, is untested. Each bulk layer keeps a centre of inversion, so a ferroelectric is calculated unpolarised. The superlattice's free planes can polarise. In five junctions with a titanate, barring their moves in the plane changed the r²SCAN line-up by up to 0.05 eV. Relaxed in the DFT code's r²SCAN, eleven alloys' lattice constants lay from 0.1% below to 0.8% above the interpolated ones, so an alloy's strains can be out by that much. Two B cations in equal amounts are in rock-salt order, whose gap may be far from a random alloy's. The layers share an AO plane at one interface and a BO₂ plane at the other, and the barriers are the mean of the two. Those planes leave no charge even where the cations' valences differ, so any electron gas is left out.", "definitions": "The barrier for electrons is the second layer's conduction edge less the first's, and that for holes is the first's valence edge less the second's. Of the four methods, the last is the result, and the only one that the check against measurements speaks of. The substrate only sets the lattice in the plane. Strain is positive under tension, against a lattice that in an alloy is interpolated linearly between calculated ones.", "barriers_from_the_first_layer_into_the_second_eV": {"r²SCAN": {"electrons": 1.402, "holes": 0.587}, "HSE06": {"electrons": 1.476, "holes": 0.927}, "dielectric-dependent hybrid": {"electrons": 1.645, "holes": 1.226}, "that hybrid with spin–orbit coupling": {"electrons": 2.007, "holes": 1.215}}, "calculated_alignment": "straddling (type I)", "layers": [{"material": "PbHfO₃", "is_an_ordered_model_of_an_alloy": false, "strains_along_the_cell_vectors_in_the_plane_percent": [0.43, 0.43], "principal_strains_in_the_plane_percent": [0.43, 0.43], "strain_along_the_growth_percent": -0.48, "mean_bonds_A": {"Hf–O": 2.091}, "mean_B_O_B_angles_degrees": {"in the plane": 160.2, "across the plane": 158.4}, "electronic_permittivity_r2scan": 5.76, "share_of_exact_exchange": 0.174, "orbitals_of_the_edges_r2scan": {"valence": {"O 2p": 0.767, "Pb 6s": 0.223, "Pb 6p": 0.005}, "conduction": {"O 2s": 0.149, "O 2p": 0.059, "Hf 5s": 0.01, "Hf 6s": 0.006, "Hf 5d": 0.059, "Pb 6p": 0.719}}, "gap_eV": {"r²SCAN": 2.956, "HSE06": 3.525, "dielectric-dependent hybrid": 3.68, "that hybrid with spin–orbit coupling": 3.333}, "structure_before_relaxing_A": {"symbols": ["O", "O", "O", "O", "O", "O", "O", "O", "O", "O", "O", "O", "Hf", "Hf", "Hf", "Hf", "Pb", "Pb", "Pb", "Pb"], "cell": [[5.839, 0.0, 0.0], [0.0, 5.839, 0.0], [0.0, 0.0, 8.20086]], "positions": [[1.313775, 1.605725, -0.205027], [4.233275, 1.313775, 0.205027], [1.605725, 4.525225, -0.205027], [4.525225, 4.233275, 0.205027], [0.291942, 0.0, 2.050215], [2.627558, 2.9195, 2.050215], [1.313775, 1.605725, 4.305457], [4.233275, 1.313775, 3.895403], [1.605725, 4.525225, 4.305457], [4.525225, 4.233275, 3.895403], [-0.291942, 0.0, 6.150645], [3.211442, 2.9195, 6.150645], [0.0, 0.0, 0.0], [2.9195, 2.9195, 0.0], [0.0, 0.0, 4.10043], [2.9195, 2.9195, 4.10043], [2.9195, 0.0, 2.050215], [0.0, 2.9195, 2.050215], [2.9195, 0.0, 6.150645], [0.0, 2.9195, 6.150645]]}, "structure_after_relaxing_A": {"symbols": ["O", "O", "O", "O", "O", "O", "O", "O", "O", "O", "O", "O", "Hf", "Hf", "Hf", "Hf", "Pb", "Pb", "Pb", "Pb"], "cell": [[5.839, 0.0, 0.0], [0.0, 5.839, 0.0], [0.0, 0.0, 8.182287]], "positions": [[1.321374, 1.596707, 7.878526], [4.240874, 1.322793, 0.303762], [1.598126, 4.516207, 7.878526], [4.517626, 4.242293, 0.303762], [0.388986, 0.024381, 2.045572], [2.530514, 2.943881, 2.045572], [1.321374, 1.596707, 4.394905], [4.240874, 1.322793, 3.787382], [1.598126, 4.516207, 4.394905], [4.517626, 4.242293, 3.787382], [5.450014, -0.024381, 6.136715], [3.308486, 2.895119, 6.136715], [0.0, -0.0, -0.0], [2.9195, 2.9195, -0.0], [0.0, -0.0, 4.091144], [2.9195, 2.9195, 4.091144], [2.979237, -0.038342, 2.045572], [-0.059737, 2.881158, 2.045572], [2.859763, 0.038342, 6.136715], [0.059737, 2.957842, 6.136715]]}}, {"material": "BaHf₀.₅Sn₀.₅O₃", "is_an_ordered_model_of_an_alloy": true, "strains_along_the_cell_vectors_in_the_plane_percent": [-0.61, -0.61], "principal_strains_in_the_plane_percent": [-0.61, -0.61], "strain_along_the_growth_percent": 0.3, "mean_bonds_A": {"Hf–O": 2.075, "Sn–O": 2.066}, "mean_B_O_B_angles_degrees": {"in the plane": 180.0, "across the plane": 180.0}, "electronic_permittivity_r2scan": 4.2, "share_of_exact_exchange": 0.238, "orbitals_of_the_edges_r2scan": {"valence": {"O 2p": 1.0}, "conduction": {"O 2s": 0.259, "O 2p": 0.141, "Hf 5s": 0.005, "Hf 6s": 0.108, "Sn 5s": 0.318, "Ba 5s": 0.02, "Ba 6s": 0.148}}, "gap_eV": {"r²SCAN": 4.945, "HSE06": 5.928, "dielectric-dependent hybrid": 6.551, "that hybrid with spin–orbit coupling": 6.555}, "structure_before_relaxing_A": {"symbols": ["O", "O", "O", "O", "O", "O", "O", "O", "O", "O", "O", "O", "Hf", "Sn", "Sn", "Hf", "Ba", "Ba", "Ba", "Ba"], "cell": [[5.839, 0.0, 0.0], [0.0, 5.839, 0.0], [0.0, 0.0, 8.338696]], "positions": [[1.313775, 1.605725, -0.20848], [4.233275, 1.313775, 0.20848], [1.605725, 4.525225, -0.20848], [4.525225, 4.233275, 0.20848], [0.291932, 0.0, 2.084674], [2.627568, 2.9195, 2.084674], [1.313775, 1.605725, 4.377828], [4.233275, 1.313775, 3.960868], [1.605725, 4.525225, 4.377828], [4.525225, 4.233275, 3.960868], [-0.291932, 0.0, 6.254022], [3.211432, 2.9195, 6.254022], [0.0, 0.0, 0.0], [2.9195, 2.9195, 0.0], [0.0, 0.0, 4.169348], [2.9195, 2.9195, 4.169348], [2.9195, 0.0, 2.084674], [0.0, 2.9195, 2.084674], [2.9195, 0.0, 6.254022], [0.0, 2.9195, 6.254022]]}, "structure_after_relaxing_A": {"symbols": ["O", "O", "O", "O", "O", "O", "O", "O", "O", "O", "O", "O", "Hf", "Sn", "Sn", "Hf", "Ba", "Ba", "Ba", "Ba"], "cell": [[5.839, 0.0, 0.0], [0.0, 5.839, 0.0], [-0.00013, 0.0, 8.333329]], "positions": [[1.463838, 1.463786, 8.33287], [4.375358, 1.464116, 0.000509], [1.463512, 4.374884, 8.33282], [4.375033, 4.375214, 0.000459], [0.000504, -6.8e-05, 2.085976], [2.918932, 2.919432, 2.080688], [1.455793, 1.455384, 4.167174], [4.383403, 1.455714, 4.166206], [1.455468, 4.383286, 4.167124], [4.383077, 4.383616, 4.166156], [5.838367, 6.8e-05, 6.247353], [2.919939, 2.919568, 6.252641], [0.0, -0.0, 0.0], [2.9195, 2.9195, 0.0], [-6.5e-05, 0.0, 4.166665], [2.919435, 2.9195, 4.166665], [2.919367, -5.4e-05, 2.08321], [6.9e-05, 2.919446, 2.083455], [2.919504, 5.4e-05, 6.25012], [-0.000198, 2.919554, 6.249874]]}}], "superlattice": {"thicknesses_A": {"BaHf₀.₅Sn₀.₅O₃": 22.9, "PbHfO₃": 26.6}, "atoms_held": [1, 3, 6, 8, 11, 14, 17, 20, 23, 26, 29, 31, 34, 36, 39, 42, 45, 48, 51, 53, 56, 59, 63, 66, 70, 73, 76, 79, 82, 85, 89, 92, 95, 98, 102, 105, 108, 111, 115, 118], "structure_before_relaxing_A": {"symbols": ["O", "O", "O", "O", "O", "O", "O", "O", "O", "O", "O", "O", "O", "O", "O", "O", "O", "O", "O", "O", "O", "O", "O", "O", "O", "O", "O", "O", "O", "O", "O", "O", "O", "Hf", "Hf", "Hf", "Sn", "Sn", "Sn", "Sn", "Sn", "Hf", "Hf", "Hf", "Ba", "Ba", "Ba", "Ba", "Ba", "Ba", "Ba", "Ba", "Ba", "Ba", "Ba", "O", "O", "O", "O", "O", "O", "O", "O", "O", "O", "O", "O", "O", "O", "O", "O", "O", "O", "O", "O", "O", "O", "O", "O", "O", "O", "O", "O", "O", "O", "O", "O", "O", "O", "O", "O", "O", "O", "O", "Hf", "Hf", "Hf", "Hf", "Hf", "Hf", "Hf", "Hf", "Hf", "Hf", "Hf", "Hf", "Hf", "Pb", "Pb", "Pb", "Pb", "Pb", "Pb", "Pb", "Pb", "Pb", "Pb", "Pb", "Pb", "Pb"], "cell": [[5.839, 0.0, 0.0], [0.0, 5.839, 0.0], [-0.000357, 0.0, 49.509088]], "positions": [[1.46361, 1.463786, 49.508628], [1.463838, 1.463786, 8.33287], [1.463708, 1.463786, 16.666199], [4.375228, 1.464116, 8.333838], [4.375098, 1.464116, 16.667167], [1.463284, 4.374884, 49.508578], [1.463512, 4.374884, 8.33282], [1.463382, 4.374884, 16.666149], [4.374903, 4.375214, 8.333788], [4.374773, 4.375214, 16.667117], [0.000504, 5.838932, 2.085976], [0.000374, 5.838932, 10.419305], [0.000244, 5.838932, 18.752634], [2.918932, 2.919432, 2.080688], [2.918802, 2.919432, 10.414017], [2.918672, 2.919432, 18.747346], [1.455793, 1.455384, 4.167174], [1.455663, 1.455384, 12.500503], [1.455533, 1.455384, 20.833832], [4.383403, 1.455714, 4.166206], [4.383273, 1.455714, 12.499535], [4.383143, 1.455714, 20.832864], [1.455468, 4.383286, 4.167124], [1.455338, 4.383286, 12.500453], [1.455208, 4.383286, 20.833782], [4.383077, 4.383616, 4.166156], [4.382947, 4.383616, 12.499485], [4.382817, 4.383616, 20.832814], [5.838367, 6.8e-05, 6.247353], [5.838237, 6.8e-05, 14.580682], [2.919939, 2.919568, 6.252641], [2.919809, 2.919568, 14.58597], [2.919679, 2.919568, 22.919299], [-0.0, 0.0, -0.0], [5.83887, 0.0, 8.333329], [5.83874, 0.0, 16.666658], [2.91937, 2.9195, 8.333329], [2.91924, 2.9195, 16.666658], [5.838935, 0.0, 4.166665], [5.838805, 0.0, 12.499994], [5.838675, 0.0, 20.833323], [2.919435, 2.9195, 4.166665], [2.919305, 2.9195, 12.499994], [2.919175, 2.9195, 20.833323], [2.919367, 5.838946, 2.08321], [2.919237, 5.838946, 10.416539], [2.919107, 5.838946, 18.749868], [6.9e-05, 2.919446, 2.083455], [-6.1e-05, 2.919446, 10.416784], [5.838809, 2.919446, 18.750113], [2.919504, 5.4e-05, 6.25012], [2.919374, 5.4e-05, 14.583449], [5.838802, 2.919554, 6.249874], [5.838672, 2.919554, 14.583203], [5.838542, 2.919554, 22.916532], [1.321017, 1.596707, 24.658465], [1.321017, 1.596707, 32.840752], [1.321016, 1.596707, 41.023039], [4.240516, 1.322793, 25.265988], [4.240517, 1.322793, 33.448275], [4.240516, 1.322793, 41.630562], [4.240874, 1.322793, 0.303762], [1.597769, 4.516207, 24.658465], [1.597768, 4.516207, 32.840752], [1.597768, 4.516207, 41.023039], [4.517268, 4.242293, 25.265988], [4.517268, 4.242293, 33.448275], [4.517268, 4.242293, 41.630562], [4.517626, 4.242293, 0.303762], [0.388629, 0.024381, 27.007798], [0.388629, 0.024381, 35.190085], [0.388629, 0.024381, 43.372372], [2.530156, 2.943881, 27.007798], [2.530156, 2.943881, 35.190085], [2.530156, 2.943881, 43.372372], [1.321017, 1.596707, 29.357131], [1.321017, 1.596707, 37.539418], [1.321017, 1.596707, 45.721705], [4.240516, 1.322793, 28.749608], [4.240517, 1.322793, 36.931895], [4.240516, 1.322793, 45.114182], [1.597768, 4.516207, 29.357131], [1.597768, 4.516207, 37.539418], [1.597768, 4.516207, 45.721705], [4.517268, 4.242293, 28.749608], [4.517268, 4.242293, 36.931895], [4.517268, 4.242293, 45.114182], [5.449657, 5.814619, 22.916654], [5.449657, 5.814619, 31.098941], [5.449657, 5.814619, 39.281228], [5.449657, 5.814619, 47.463515], [3.308128, 2.895119, 31.098941], [3.308128, 2.895119, 39.281228], [3.308128, 2.895119, 47.463515], [5.838643, 0.0, 24.962226], [5.838643, 0.0, 33.144513], [5.838643, 0.0, 41.3268], [2.919142, 2.9195, 24.962226], [2.919143, 2.9195, 33.144513], [2.919143, 2.9195, 41.3268], [2.9195, 2.9195, -0.0], [5.838643, 0.0, 29.05337], [5.838643, 0.0, 37.235657], [5.838643, 0.0, 45.417944], [2.919143, 2.9195, 29.05337], [2.919143, 2.9195, 37.235657], [2.919142, 2.9195, 45.417944], [2.97888, 5.800658, 27.007798], [2.978879, 5.800658, 35.190085], [2.97888, 5.800658, 43.372372], [5.778906, 2.881158, 27.007798], [5.778906, 2.881158, 35.190085], [5.778906, 2.881158, 43.372372], [2.859406, 0.038342, 22.916654], [2.859406, 0.038342, 31.098941], [2.859406, 0.038342, 39.281228], [2.859406, 0.038342, 47.463515], [0.05938, 2.957842, 31.098941], [0.05938, 2.957842, 39.281228], [0.05938, 2.957842, 47.463515]]}, "structure_after_relaxing_A": {"symbols": ["O", "O", "O", "O", "O", "O", "O", "O", "O", "O", "O", "O", "O", "O", "O", "O", "O", "O", "O", "O", "O", "O", "O", "O", "O", "O", "O", "O", "O", "O", "O", "O", "O", "Hf", "Hf", "Hf", "Sn", "Sn", "Sn", "Sn", "Sn", "Hf", "Hf", "Hf", "Ba", "Ba", "Ba", "Ba", "Ba", "Ba", "Ba", "Ba", "Ba", "Ba", "Ba", "O", "O", "O", "O", "O", "O", "O", "O", "O", "O", "O", "O", "O", "O", "O", "O", "O", "O", "O", "O", "O", "O", "O", "O", "O", "O", "O", "O", "O", "O", "O", "O", "O", "O", "O", "O", "O", "O", "O", "Hf", "Hf", "Hf", "Hf", "Hf", "Hf", "Hf", "Hf", "Hf", "Hf", "Hf", "Hf", "Hf", "Pb", "Pb", "Pb", "Pb", "Pb", "Pb", "Pb", "Pb", "Pb", "Pb", "Pb", "Pb", "Pb"], "cell": [[5.839, 0.0, 0.0], [0.0, 5.839, 0.0], [-0.000357, 0.0, 49.509088]], "positions": [[1.34941, 1.571426, 49.403875], [1.463838, 1.463786, 8.33287], [1.466775, 1.458869, 16.647583], [4.375228, 1.464116, 8.333838], [4.379143, 1.467998, 16.673505], [1.519324, 4.456339, 49.446102], [1.463512, 4.374884, 8.33282], [1.45923, 4.370972, 16.647254], [4.374903, 4.375214, 8.333788], [4.369958, 4.378476, 16.667012], [0.094258, 5.850874, 2.102858], [0.000374, 5.838932, 10.419305], [0.032534, 5.833846, 18.738563], [2.826812, 2.921361, 2.099739], [2.918802, 2.919432, 10.414017], [2.883579, 2.92554, 18.729317], [1.464182, 1.449657, 4.220062], [1.455663, 1.455384, 12.500503], [1.431251, 1.481868, 20.821809], [4.391235, 1.463748, 4.146292], [4.383273, 1.455714, 12.499535], [4.400223, 1.471135, 20.771818], [1.447907, 4.376166, 4.220939], [1.455338, 4.383286, 12.500453], [1.493172, 4.421422, 20.868014], [4.377439, 4.391713, 4.138934], [4.382947, 4.383616, 12.499485], [4.408975, 4.359438, 20.746579], [5.814693, 4.4e-05, 6.253617], [5.838237, 6.8e-05, 14.580682], [2.941295, 2.921211, 6.264932], [2.919809, 2.919568, 14.58597], [2.986112, 3.056487, 22.888794], [-0.004295, -0.016897, 0.023508], [5.83887, 0.0, 8.333329], [5.841778, -0.001187, 16.657495], [2.91937, 2.9195, 8.333329], [2.916975, 2.917956, 16.65644], [5.844732, 0.000752, 4.17824], [5.838805, 0.0, 12.499994], [5.818049, -0.001098, 20.808607], [2.910853, 2.920936, 4.182018], [2.919305, 2.9195, 12.499994], [2.932892, 2.88573, 20.805058], [2.924598, 5.842482, 2.114111], [2.919237, 5.838946, 10.416539], [2.918519, 5.82565, 18.742683], [-0.002257, 2.909744, 2.105902], [-6.1e-05, 2.919446, 10.416784], [5.840952, 2.917562, 18.722867], [2.920955, 0.000823, 6.258974], [2.919374, 5.4e-05, 14.583449], [5.83705, 2.91989, 6.258193], [5.838672, 2.919554, 14.583203], [5.80703, 2.894433, 22.85739], [1.312118, 1.613012, 24.885096], [1.321017, 1.596707, 32.840752], [1.303456, 1.607321, 41.024767], [4.272531, 1.330464, 25.035019], [4.240517, 1.322793, 33.448275], [4.21981, 1.304857, 41.583947], [4.281653, 1.383133, 0.171846], [1.700149, 4.590882, 24.801742], [1.597768, 4.516207, 32.840752], [1.587523, 4.509364, 41.05134], [4.590328, 4.183674, 25.103999], [4.517268, 4.242293, 33.448275], [4.511034, 4.245411, 41.595453], [4.431804, 4.332328, 0.128912], [0.340364, -0.185057, 27.006371], [0.388629, 0.024381, 35.190085], [0.308671, 0.175007, 43.374299], [2.650786, 3.134194, 27.013051], [2.530156, 2.943881, 35.190085], [2.552905, 2.774367, 43.366407], [1.318564, 1.607731, 29.274382], [1.321017, 1.596707, 37.539418], [1.203399, 1.698157, 45.622187], [4.246841, 1.322909, 28.821085], [4.240517, 1.322793, 36.931895], [4.135447, 1.230217, 45.202869], [1.646992, 4.554687, 29.322573], [1.597768, 4.516207, 37.539418], [1.645059, 4.569258, 45.60927], [4.580201, 4.191229, 28.822822], [4.517268, 4.242293, 36.931895], [4.561251, 4.192227, 45.240596], [5.902865, 5.800036, 22.878431], [5.492438, 5.722193, 31.097165], [5.449657, 5.814619, 39.281228], [5.52991, 6.029494, 47.461945], [3.305466, 2.999264, 31.10425], [3.308128, 2.895119, 39.281228], [3.151746, 2.717775, 47.449478], [5.816282, 0.006946, 24.959567], [5.838643, 0.0, 33.144513], [5.825787, -0.02296, 41.307556], [2.903176, 2.847117, 24.963238], [2.919143, 2.9195, 33.144513], [2.944564, 2.944169, 41.310947], [2.937262, 2.953264, 0.012166], [5.8015, 0.035585, 29.065239], [5.838643, 0.0, 37.235657], [5.868778, -0.053833, 45.411416], [2.934504, 2.880832, 29.074562], [2.919143, 2.9195, 37.235657], [2.922736, 2.970626, 45.406245], [2.774713, 5.595254, 26.950034], [2.978879, 5.800658, 35.190085], [2.993773, 5.960848, 43.367527], [5.773739, 3.047816, 27.012639], [5.778906, 2.881158, 35.190085], [5.914664, 2.708176, 43.397125], [2.673318, -0.244917, 22.854418], [2.829821, -0.057788, 31.08593], [2.859406, 0.038342, 39.281228], [3.065608, 0.231616, 47.473797], [0.01629, 3.051387, 31.074016], [0.05938, 2.957842, 39.281228], [0.076361, 2.738396, 47.498211]]}}, "run_times": ["r²SCAN relaxation of a strained layer in the DFT code, 4 runs (20 atoms): 51 to 119 s each on 16 vCPUs (AMD EPYC, Intel Xeon).", "r²SCAN bands and permittivity of a strained layer in the DFT code, 2 runs (20 atoms): 85 to 465 s each on 16 vCPUs (AMD EPYC, Intel Xeon).", "r²SCAN, HSE06, dielectric-dependent hybrid and spin–orbit levels of a strained layer in the DFT code, 2 runs (20 atoms): 209 to 223 s each on 16 vCPUs (AMD EPYC).", "r²SCAN relaxation of the superlattice (120 atoms): 338 s on 16 vCPUs (AMD EPYC)."]}